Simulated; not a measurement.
{"molecule": "OsO3F", "what": "The cross section and rate for the ionisation of fluorotrioxoosmium by electrons, with its polarisability, in the gas", "formula": "FO3Os", "about": "Each species is calculated as one molecule in vacuum, in its lowest form found. Molecules are chosen to fill series, and some have never been made.", "series": ["The ions of MO3F, in the gas", "The ions of OsOₙF, in the gas", "The ions of OsO3Fₙ, in the gas"], "method": {"structure": "The lowest form found of the neutral, a doublet, from starts that the learned potential OrbMol-v2 proposed. It was relaxed in ωB97X-D3(BJ), in PySCF.", "cross_section": "The binary-encounter-Bethe (BEB) model of Kim and Rudd (Phys. Rev. A 50, 3954), a formula with no fitted constant, on the binding and kinetic energies of Hartree–Fock orbitals from PySCF 2.15.1. Those are in def2-TZVP. The level with the largest share (87%) of the orbital that ωB97X-D3(BJ)'s ion lacks is moved to ωB97M-V's vertical ionisation energy, as is any that lies above that, and the others keep Hartree–Fock's energies, which are often too deep. The rates depend strongly on those levels, so they're rougher than the peak. It's the total over all the ions that a collision gives, but leaves out excitation followed by autoionisation. Orbitals of like energies are listed together. Atoms beyond Ne have that basis uncontracted, and SBKJC core potentials, after Huo and Kim (Chem. Phys. Lett. 319, 576). Ionisation from those cores is left out.", "on_G₀W₀'s_levels": "The same sum, on ωB97X-D3(BJ)'s orbitals in that basis, with their binding energies from PySCF's G₀W₀ (density-fitted, by analytic continuation), and with no level moved. Each estimates a band of the photoelectron spectrum, without spin–orbit coupling, though beyond about 20 eV a real band often breaks up into satellites. Levels that DFT puts deeper than 40 eV only keep DFT's energies, and are marked so. A level's make-up is Löwdin's, in the free atoms' orbitals. Each spin has levels of its own, which only roughly stand for the ion's multiplets.", "dipole_and_polarisability": "ωB97M-V without its VV10 term, in PySCF, with all electrons in x2c-TZVPPall and diffuse functions. The polarisability is the electronic part alone, from the dipole in small static fields."}, "checks_against_measurements": ["On 1 measured peak cross section of a transition metal's compound, BEB on Hartree–Fock's levels is off by 0.30 Å² (2.0%), but that is too few to judge. BEB on G₀W₀'s levels is off by 9.7%.", "The rates, and the cross sections away from the peak, aren't checked.", "On 23 measured first photoelectron bands of transition metals' compounds (mostly closed shells), G₀W₀ is off by a mean of 0.25 eV (2.6%) and at most 0.7 eV, which passes the limit of 5% that was set beforehand. Their deeper levels aren't checked.", "On 16 measured polarisabilities (of hydrides, halides, three metallocenes and OsO4), ωB97M-V is off by a mean of 0.31 Å³ (3.6%), which passes the limit of 6% that was set beforehand, as do its trends. It had no case like this one, so this counts as unchecked."], "doubts": ["Some of these results are doubtful; see the notes after them."], "vertical_ionisation_energy_eV": {"ωB97M-V": 10.4, "PBE0-D3(BJ)": 10.25, "r²SCAN-D4": 9.86, "B2GP-PLYP-D3(BJ)": 9.28, "CCSD(T)": 9.73}, "Hartree–Fock_orbitals_[binding_eV,kinetic_eV,electrons]": [[12.4, 73.5, 1, "moved to the ionisation energy"], [13.1, 63.9, 1], [13.4, 54.4, 1], [14.8, 63.4, 2], [15.6, 65.3, 2], [16.1, 64.0, 1], [16.9, 68.8, 2], [17.3, 76.1, 2], [18.0, 66.9, 2], [18.5, 80.7, 1], [19.4, 69.1, 2], [19.5, 61.4, 2], [20.0, 64.1, 5], [21.8, 60.3, 1], [34.5, 78.9, 1], [35.6, 81.8, 1], [36.7, 81.6, 2], [37.8, 81.0, 1], [38.9, 84.5, 1], [43.0, 105.6, 2], [68.3, 56.4, 3], [69.6, 56.3, 3], [114.1, 42.9, 2], [562.6, 794.7, 6], [715.9, 1013.4, 2]], "BEB_cross_section_Å²": {"12 eV": 0.0551, "15 eV": 0.247, "20 eV": 1.18, "30 eV": 3.75, "50 eV": 6.5, "70 eV": 7.62, "100 eV": 8.12, "200 eV": 7.37, "500 eV": 4.81, "1000 eV": 3.05}, "its_peak": {"eV": 108, "Å²": 8.14}, "BEB_rate_coefficient_for_Maxwellian_electrons_m³_per_s": {"kT = 2 eV": {"value": 4.6e-17, "with_the_methods'_highest_and_lowest_ionisation_energies": [4.6e-17, 7.3e-17]}, "kT = 3 eV": {"value": 5.2e-16, "with_the_methods'_highest_and_lowest_ionisation_energies": [5.2e-16, 6.6e-16]}, "kT = 5 eV": {"value": 4.9e-15, "with_the_methods'_highest_and_lowest_ionisation_energies": [4.9e-15, 5.4e-15]}, "kT = 10 eV": {"value": 3.6e-14, "with_the_methods'_highest_and_lowest_ionisation_energies": [3.6e-14, 3.7e-14]}}, "on_G₀W₀'s_levels": {"G₀W₀_levels_[binding_eV,kinetic_eV,electrons,make-up]": [[10.0, 75.9, 1, "47% O 2p, 42% Os 5d"], [12.5, 66.2, 2, "87% O 2p"], [12.9, 67.0, 1, "98% O 2p"], [13.4, 66.5, 3, "95% O 2p"], [13.7, 62.9, 1, "90% O 2p"], [14.2, 64.8, 1, "90% O 2p"], [14.7, 74.5, 1, "48% O 2p, 42% F 2p"], [15.2, 80.7, 3, "66% F 2p, 28% O 2p"], [15.6, 67.6, 2, "58% O 2p, 24% F 2p"], [16.9, 65.0, 1, "39% F 2p, 33% Os 5d"], [17.2, 55.4, 2, "48% Os 5d, 38% O 2p"], [17.3, 64.0, 4, "42% O 2p, 32% Os 5d"], [17.8, 64.1, 2, "40% Os 5d, 32% F 2p"], [17.9, 67.8, 1, "38% F 2p, 34% Os 5d"], [29.6, 81.3, 1, "82% O 2s"], [30.8, 82.4, 5, "81% O 2s"], [37.1, 106.7, 2, "92% F 2s"], [62.0, 56.6, 6, "97% Os 5p", "DFT's"], [102.7, 43.6, 2, "97% Os 5s", "DFT's"], [525.5, 793.9, 6, "100% O 1s", "DFT's"], [674.8, 1012.9, 2, "100% F 1s", "DFT's"]], "BEB_cross_section_Å²": {"10 eV": 0.000787, "12 eV": 0.0756, "15 eV": 0.497, "20 eV": 2.2, "30 eV": 5.26, "50 eV": 8.4, "70 eV": 9.56, "100 eV": 9.98, "200 eV": 8.84, "500 eV": 5.67, "1000 eV": 3.57}, "its_peak": {"eV": 100, "Å²": 9.98}, "BEB_rate_coefficient_for_Maxwellian_electrons_m³_per_s": {"kT = 2 eV": 8.3e-17, "kT = 3 eV": 9.1e-16, "kT = 5 eV": 7.8e-15, "kT = 10 eV": 5.1e-14}, "agreement": "Its first level, at 9.98 eV, is 3% below ωB97M-V's vertical ionisation energy without its spin–orbit shift. Its peak is 23% above that on Hartree–Fock's levels, and its rate at kT = 3 eV is 75% above theirs."}, "in_ωB97M-V": {"dipole_moment_D": 1.08, "mean_polarisability_Å³": 7.01}, "atoms_in_ωB97X-D3(BJ)_Å": "Os 0.000 0.000 0.000; O 0.432 -1.483 -0.660; O -1.630 0.295 0.282; O 0.630 1.256 -0.993; F 1.077 0.488 1.444", "notes_on_the_results": {"doubts": ["ωB97M-V is 0.67 eV from CCSD(T) for the vertical ionisation energy, so the main value is unsure.", "CCSD(T) is unsure, since its triples move it by 0.67 eV for the vertical ionisation energy."]}, "run_times": ["ωB97X-D3(BJ) relaxations of a neutral species, with its vibrations, and its single points in four functionals and with spin–orbit coupling, and its ions at that structure, its Hartree–Fock orbitals and its dipole in small fields, in PySCF (5 atoms): 1,260 s on 4 vCPUs (AMD EPYC).", "ωB97X-D3(BJ) single points of a neutral and its cation, with the neutral's Hartree–Fock orbitals and G0W0 levels, in PySCF (5 atoms): 55 s on 4 vCPUs (AMD EPYC)."]}